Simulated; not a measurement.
{"formula": "ZnS", "space_group": "F-43m", "property": "the optical frequencies, with the atoms that move in each", "method": {"name": "lattice dynamics at Γ, starting from the crystal as relaxed in PBE+D3", "program": "our DFT code", "run_in": "PBE+D3", "as_run": ["Our DFT code calculated the vibrations at Γ by perturbation theory in PBE+D3, for the relaxed crystal."], "in_general": "The harmonic frequencies at the zone centre of the primitive cell are calculated in the ground state's own method and magnetic order, for a metal or an insulator. They leave out the longitudinal shift, anharmonicity and the rest of the zone, so they can't show that a crystal is stable. Against 15 or more crystals' measurements, r²SCAN's and HSE06's highest frequency was typically 2 or 3% off, more if soft. Our DFT code gives the force constants, or VASP the forces on displaced atoms, from which our own scripts take them. The scripts impose the crystal's symmetry and the acoustic sum rule, and find the modes."}, "notes": ["Our DFT code calculated the vibrations at Γ by perturbation theory in PBE+D3, for the relaxed crystal."], "structure": {"cell": {"a": 5.376}, "sites": [["Zn", "4a", 0, 0, 0], ["S", "4c", 0.25, 0.25, 0.25]], "relaxed_in": "PBE+D3", "starting_structure": "a measured one from the Crystallography Open Database"}, "values": {"lowest_optical_vibration_at_Γ_in_cm⁻¹": 278, "highest_vibration_at_Γ_without_the_longitudinal_shift_in_cm⁻¹": 278}, "notes_on_the_results": {"notes": ["Optical vibrations at Γ in cm⁻¹: 278 (×3). Its kinetic energy is 67% S and 33% Zn. In a polar crystal these are the transverse frequencies.", "Each element's frequency in cm⁻¹, if one of its atoms moved in every primitive cell, all in step, with the other atoms held, as a root mean square over sites and directions: Zn 159 and S 227. That leaves out the forces between an atom and its own copies, the nearest 3.8 Å away, so an atom that moved alone could be far faster. The root mean square of all the frequencies at Γ, with the three acoustic ones as zero, is 196 cm⁻¹."]}, "run_times": {"this_calculation": ["Our DFT code, PBE+D3 DFPT Γ-point phonons with their ground state (2 atoms, 7×7×7 k-mesh): 7 s on 4 vCPUs (Intel Xeon)."]}}